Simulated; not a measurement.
{"formula": "HfCr2Al5", "space_group": "I4/mmm", "property": "Bader charges", "method": {"name": "r²SCAN, with Bader's analysis of the density", "program": "our DFT code", "known_error": "In our tests on over 100 crystals, our DFT code's and VASP's mean charges of an element differed by 0.01 e in the median, and by about 0.3 e at most, in perchlorates, where our DFT code's match a calculation with all the electrons."}, "notes": ["Sites are numbered by element in the order of the structure's list, and are given only where an element's atoms differ by 0.05 e or more.", "A Bader charge is not an oxidation state: in a salt it's usually smaller, and in an alloy it also counts how the atoms share the space.", "Our own script averages the atoms' charges, and gives any maximum of the density on a bond between two like atoms of a non-metal or metalloid to those atoms.", "Electrons between the atoms, as in an electride, count as an atom's unless the density has a maximum there.", "The values leave out spin–orbit coupling.", "The remaining notes are on the crystal's structure and ground state.", "r²SCAN puts the magnetic metals Cr, Fe and Co too low in energy beside many of their compounds, so one that has been made can seem unstable, most of all where that element is among its competing phases.", "r²SCAN can give a metal moments that are too large, or that the real one lacks, and can choose the wrong order."], "values": {"mean_charges_e": {"Hf": 0.72, "Cr": -0.23, "Al": -0.05}, "charges_of_unlike_sites_e": {"Al1": -0.29, "Al2": 0.01}, "mean_basin_volumes_Å3": {"Hf": 17.1, "Cr": 15.4, "Al": 15.5}}, "structure": {"cell": {"a": 4.03, "c": 15.448}, "sites": [["Hf", "2a", 0, 0, 0], ["Cr", "4e", 0, 0, 0.2447], ["Al", "2b", 0, 0, 0.5], ["Al", "8g", 0, 0.5, 0.1355]], "relaxed_in": "r²SCAN", "starting_structure": "a calculated one from the Alexandria database"}, "ground_state": {"method": "r²SCAN", "program": "our DFT code", "energy_above_hull_meV_per_atom": 55, "magnetic_order": "antiferromagnetic"}, "notes_on_the_results": {"notes": ["The remaining notes are on the crystal's structure and ground state.", "The crystal's relaxation began in space group C2/m with 8 atoms in the primitive cell, and ended within 0.03 Å of the higher symmetry of space group I4/mmm."]}, "run_times": {"this_property": ["Our DFT code, r²SCAN single point with Bader charges (8 atoms, 845 k-points, spin-polarised): 71 s on 16 vCPUs (Intel Xeon)."]}}